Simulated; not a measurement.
{"formula": "Ba3Sr3As2P4", "space_group": "P-62m", "property": "electric field gradients and quadrupole couplings", "method": {"name": "r²SCAN+rVV10", "program": "dft", "known_error": "In our tests on 74 crystals, 83 quadrupole couplings of various elements lay typically 10% from the measured ones, and within 25% four times in five, though small ones can be far off."}, "notes": ["The gradients are for atoms at rest. Vzz is the tensor's principal value of largest size. A coupling is the size of eQVzz/h, for the isotope's tabulated quadrupole moment Q (Stone, IAEA, INDC(NDS)-0833, 2021)."], "caution": "Some of these results are doubtful; see the notes after them.", "structure": {"cell": {"a": 8.29, "c": 6.335}, "sites": [["Ba", "3f", 0.368, 0, 0], ["Sr", "3g", 0.6878, 0, 0.5], ["As", "2e", 0, 0, 0.1983], ["P", "4h", "1/3", "2/3", 0.3199]], "relaxed_in": "r²SCAN+rVV10", "starting_structure": "a calculated one from the Open Quantum Materials Database"}, "values": {"sites": {"Ba": {"Vzz_1e21_V_per_m2": -6.03, "asymmetry": 0.46, "isotope": "137Ba", "quadrupole_coupling_size_MHz": 34.4, "highest_NQR_line_MHz": 17.8}, "Sr": {"Vzz_1e21_V_per_m2": -1.93, "asymmetry": 0.81, "isotope": "87Sr", "quadrupole_coupling_size_MHz": 14.2, "highest_NQR_line_MHz": 2.24}, "As": {"Vzz_1e21_V_per_m2": 30.7, "asymmetry": 0.0, "Vzz_axis": "along c (towards a neighbouring As)", "isotope": "75As", "quadrupole_coupling_size_MHz": 231, "highest_NQR_line_MHz": 115}, "P": {"Vzz_1e21_V_per_m2": 11.5, "asymmetry": 0.0}}}, "ground_state": {"method": "r²SCAN+rVV10", "program": "dft", "energy_above_hull_meV_per_atom": 11, "magnetic_order": "none"}, "notes_on_the_results": {"notes": ["By Löwdin's projections, As's p orbital along the axis of Vzz holds 0.94 electrons, and the two across it 1.44 each on average. These counts move charge from anions to cations, so they compare only between sites with like neighbours, and to about 0.03 electron. In our tests such counts followed large changes of a gradient, but not always those of about 10%.", "Where the asymmetry is near 1, Vzz's sign and axis say little.", "The remaining notes are on the crystal's structure and ground state.", "At its size, the gap in r²SCAN+rVV10 is typically 20 to 40% too narrow, by our tests, and can be under half the real one."]}, "run_times": {"this_property": ["r²SCAN+rVV10 single point with electric field gradients (12 atoms, 150 k-points): 22 s on 4 vCPUs (AMD EPYC).", "r²SCAN+rVV10 single point (12 atoms, 150 k-points): 33 s on 4 vCPUs (AMD EPYC).", "Together these used 3.7 vCPU-minutes."]}}